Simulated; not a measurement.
{"formula": "PdGeS3", "space_group": "C2/m", "property": "effective masses", "method": {"name": "r²SCAN+rVV10 without spin–orbit coupling or phonons, as the bare bands' conductivity masses, averaged over each edge's carriers at 300 K", "program": "The DFT code and BoltzTraP2 26.3.1", "known_error": "In our tests against HSE06 with spin–orbit coupling, r²SCAN's mean masses were 8% off for the electrons of 12 semiconductors and 13% off for the holes of nine, which were mostly too light."}, "notes": ["A carrier's mass is the harmonic mean over directions.", "The distance to the next band is the least at one k-point, among the states within 0.1 eV of the edge.", "Coordinates of k are in the reciprocal axes of the conventional cell.", "The remaining notes are on the crystal's structure and ground state.", "The gap in r²SCAN+rVV10 is typically 20 to 30% too narrow, by our tests."], "caution": "Some of these results are doubtful; see the notes after them.", "structure": {"cell": {"a": 14.185, "b": 3.462, "c": 9.102, "beta": 106.76}, "sites": [["Pd", "4i", 0.1137, 0, 0.4724], ["Ge", "4i", 0.4145, 0, 0.1917], ["S", "4i", 0.1289, 0, 0.9679], ["S", "4i", 0.3227, 0, 0.3543], ["S", "4i", 0.4221, 0, 0.7073]], "relaxed_in": "r²SCAN+rVV10", "starting_structure": "a calculated one from the Materials Project"}, "values": {"electron_mass_mₑ": 0.54, "electron_masses_by_direction_mₑ": {"along b": 0.35, "at 4° from the normal to the ab plane": 0.44, "at 4° from a": 2.2}, "electron_density_of_states_mass_mₑ": 1.0, "effective_density_of_conduction_states_at_300_K_per_cm3": 2.5e+19, "conduction_bottom_at": "near k = (0.08, 0.23, 0.48)", "distance_to_the_next_conduction_band_eV": 0.19, "hole_mass_mₑ": 1.3, "hole_masses_by_direction_mₑ": {"at 23° from c": 1.0, "at 23° from the normal to the bc plane": 1.3, "along b": 1.6}, "hole_density_of_states_mass_mₑ": 1.7, "effective_density_of_valence_states_at_300_K_per_cm3": 5.5e+19, "valence_top_at": "near k = (0.23, 0, 0.43)", "distance_to_the_next_valence_band_eV": 0.11}, "ground_state": {"method": "r²SCAN+rVV10", "program": "dft", "energy_above_hull_meV_per_atom": 0, "magnetic_order": "none"}, "notes_on_the_results": {"notes": ["HSE06 puts the valence top at zone-boundary point k = (0, 0, 0.5), so the holes' masses may differ from these."]}, "run_times": {"this_property": ["r²SCAN+rVV10 single point with band energies, 5 runs (10 atoms, 60 k-points): from 7 s (bands at 82 k-points) to 31 s (bands at 320 k-points) on 16 vCPUs, summing to 96 s.", "r²SCAN+rVV10 single point with band energies (10 atoms, 60 k-points, bands at 2 k-points): 14 s on 4 vCPUs (Intel Xeon).", "BoltzTraP2, band interpolation and Boltzmann transport (10 atoms, 5 bands, 576 irreducible k-points): 5 s on 4 vCPUs (AMD EPYC).", "Together these used 27 vCPU-minutes."]}}